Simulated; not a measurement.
{"material": "amorphous Zr₀.₉Sc₀.₁O₁.₉₅ on 4H-SiC", "family": "amorphous insulators on GaN and silicon carbide", "design": {"channel": "4H-SiC", "host": "Zr", "guest": "Sc", "share": 0.1, "nitrogen": 0}, "what": "one periodic stack of amorphous Zr₀.₉Sc₀.₁O₁.₉₅ and 4H-SiC(0001), with two interfaces", "formula": "Sc4Zr31C120H24O80Si120", "method": "Quenched from the melt with the learned potential PET-MAD, and partly relaxed in r²SCAN with the channel's inner planes held. The barriers use this stack's line-up, HSE06 edges for the channel, and dielectric-dependent PBE0 edges for the vibrating glass. The channel is two mirrored halves, whose backs are capped with hydrogen and face each other across a gap.", "check_against_measurements": {"summary": "Barriers for holes were compared with 18 photoemission values from three groups, mostly of simple oxides on GaN. A change of insulator within one group's values was 0.63 eV off, against 1.03 eV for predicting no change, but among the metal oxides alone it was hardly better than predicting no change. Barriers for electrons failed the same check (1.6 eV off, no better than no change), and oxynitrides, the interface's own dipole and the other properties are unchecked.", "properties": {"barrier for holes": {"bar": "missed, with an error in a change of 0.63 eV, where 0.5 was allowed and predicting no change gives 1.03", "least_change_taken_as_resolved": "0.65 eV"}}, "failed": {"barrier for electrons": "an error in a change of 1.63 eV, against a bar of 0.50 and 1.60 for predicting no change"}}, "known_limit": "Against 12 measured cases on GaN and SiC, ten of this method's conduction edges were within about 0.8 eV, as often high as low. MgO's was about 3 eV too low, and that of an oxide of Al and Ti 1.5 eV too high. So a change in the barrier for electrons between insulators was no better than predicting none.", "caveats": ["By our own rule, a cell is partly crystallised if its cations' strongest Bragg peak is over half a perfect crystal's. Glassy ones have 0.15 to 0.4 of it, and some lie between.", "The hybrid's gaps of these glasses can miss those of real films by about 2 eV either way. Silica's is 9.9 eV against a measured 8.9 (Afanas'ev and Stesmans, 2000), and MgO's barriers on GaN are 2.3 eV for holes and 0.1 for electrons, against a measured 1.2 and 2.8 (Supardan and colleagues, 2019)."], "quench_ps": 13.8, "partly_crystallised": false, "strongest_bragg_peak_of_the_cations": 0.447, "barriers_ev": {"electrons": 0.412, "holes": 2.071}, "r2scan_gap_at_one_k_point_ev": 2.96, "largest_force_left_ev_angstrom": 0.086, "structure_from_learned_potential": {"lattice_angstrom": [[9.228, 5.328, 0.0], [-9.228, 5.328, 0.0], [0.0, 0.0, 45.973]], "sites_fractional": [["Si", 0.001, 0.5047, 0.5958], ["Si", 0.1688, 0.8371, 0.5957], ["Si", 0.0013, 0.0024, 0.5976], ["Si", 0.1655, 0.3328, 0.5961], ["Si", 0.3355, 0.6687, 0.5956], ["Si", 0.3331, 0.1691, 0.596], ["Si", 0.5032, 0.504, 0.5966], ["Si", 0.6668, 0.8386, 0.5968], ["Si", 0.4999, 0.0048, 0.5967], ["Si", 0.6645, 0.3342, 0.597], ["Si", 0.8357, 0.6699, 0.5963], ["Si", 0.8351, 0.1685, 0.5973], ["C", 0.1691, 0.6696, 0.5822], ["C", 0.3346, 0.003, 0.5823], ["C", 0.1658, 0.1677, 0.5827], ["C", 0.3342, 0.5003, 0.5829], ["C", 0.5004, 0.8372, 0.5828], ["C", 0.5003, 0.3366, 0.5826], ["C", 0.6688, 0.6715, 0.5831], ["C", 0.8346, 0.0022, 0.5832], ["C", 0.6686, 0.1693, 0.5832], ["C", 0.8324, 0.5014, 0.5829], ["C", 0.0007, 0.8362, 0.5828], ["C", 0.0001, 0.3357, 0.5829], ["Si", 0.1672, 0.6672, 0.5413], ["Si", 0.3337, 0.0004, 0.5414], ["Si", 0.1663, 0.1667, 0.5415], ["Si", 0.3334, 0.4996, 0.5415], ["Si", 0.5001, 0.8343, 0.5415], ["Si", 0.5, 0.334, 0.5416], ["Si", 0.6672, 0.6677, 0.5417], ["Si", 0.8335, 0.0002, 0.5418], ["Si", 0.667, 0.1672, 0.5418], ["Si", 0.8329, 0.5, 0.5416], ["Si", 0.9998, 0.834, 0.5416], ["Si", 0.9997, 0.3334, 0.5416], ["C", 0.1667, 0.5, 0.5278], ["C", 0.3333, 0.8333, 0.5278], ["C", 0.1667, 1.0, 0.5278], ["C", 0.3333, 0.3333, 0.5278], ["C", 0.5, 0.6667, 0.5278], ["C", 0.5, 0.1667, 0.5278], ["C", 0.6667, 0.5, 0.5278], ["C", 0.8333, 0.8333, 0.5278], ["C", 0.6667, 1.0, 0.5278], ["C", 0.8333, 0.3333, 0.5278], ["C", 0.0, 0.6667, 0.5278], ["C", 0.0, 0.1667, 0.5278], ["Si", 0.1667, 0.5, 0.4866], ["Si", 0.3333, 0.8333, 0.4866], ["Si", 0.1667, 1.0, 0.4866], ["Si", 0.3333, 0.3333, 0.4866], ["Si", 0.5, 0.6667, 0.4866], ["Si", 0.5, 0.1667, 0.4866], ["Si", 0.6667, 0.5, 0.4866], ["Si", 0.8333, 0.8333, 0.4866], ["Si", 0.6667, 1.0, 0.4866], ["Si", 0.8333, 0.3333, 0.4866], ["Si", 0.0, 0.6667, 0.4866], ["Si", 0.0, 0.1667, 0.4866], ["C", 0.1667, 0.6667, 0.4728], ["C", 0.3333, 0.0, 0.4728], ["C", 0.1667, 0.1667, 0.4728], ["C", 0.3333, 0.5, 0.4728], ["C", 0.5, 0.8333, 0.4728], ["C", 0.5, 0.3333, 0.4728], ["C", 0.6667, 0.6667, 0.4728], ["C", 0.8333, 0.0, 0.4728], ["C", 0.6667, 0.1667, 0.4728], ["C", 0.8333, 0.5, 0.4728], ["C", 0.0, 0.8333, 0.4728], ["C", 0.0, 0.3333, 0.4728], ["Si", 0.1667, 0.6667, 0.4318], ["Si", 0.3333, 0.0, 0.4318], ["Si", 0.1667, 0.1667, 0.4318], ["Si", 0.3333, 0.5, 0.4318], ["Si", 0.5, 0.8333, 0.4318], ["Si", 0.5, 0.3333, 0.4318], ["Si", 0.6667, 0.6667, 0.4318], ["Si", 0.8333, 0.0, 0.4318], ["Si", 0.6667, 0.1667, 0.4318], ["Si", 0.8333, 0.5, 0.4318], ["Si", 0.0, 0.8333, 0.4318], ["Si", 0.0, 0.3333, 0.4318], ["C", 1.0, 0.5, 0.4182], ["C", 0.1667, 0.8333, 0.4182], ["C", 0.0, 0.0, 0.4182], ["C", 0.1667, 0.3333, 0.4182], ["C", 0.3333, 0.6667, 0.4182], ["C", 0.3333, 0.1667, 0.4182], ["C", 0.5, 0.5, 0.4182], ["C", 0.6667, 0.8333, 0.4182], ["C", 0.5, 1.0, 0.4182], ["C", 0.6667, 0.3333, 0.4182], ["C", 0.8333, 0.6667, 0.4182], ["C", 0.8333, 0.1667, 0.4182], ["Si", 1.0, 0.5, 0.377], ["Si", 0.1667, 0.8333, 0.377], ["Si", 0.0, 0.0, 0.377], ["Si", 0.1667, 0.3333, 0.377], ["Si", 0.3333, 0.6667, 0.377], ["Si", 0.3333, 0.1667, 0.377], ["Si", 0.5, 0.5, 0.377], ["Si", 0.6667, 0.8333, 0.377], ["Si", 0.5, 1.0, 0.377], ["Si", 0.6667, 0.3333, 0.377], ["Si", 0.8333, 0.6667, 0.377], ["Si", 0.8333, 0.1667, 0.377], ["C", 0.1667, 0.6667, 0.3633], ["C", 0.3333, 0.0, 0.3633], ["C", 0.1667, 0.1667, 0.3633], ["C", 0.3333, 0.5, 0.3633], ["C", 0.5, 0.8333, 0.3633], ["C", 0.5, 0.3333, 0.3633], ["C", 0.6667, 0.6667, 0.3633], ["C", 0.8333, 0.0, 0.3633], ["C", 0.6667, 0.1667, 0.3633], ["C", 0.8333, 0.5, 0.3633], ["C", 0.0, 0.8333, 0.3633], ["C", 0.0, 0.3333, 0.3633], ["H", 0.1667, 0.6667, 0.34], ["H", 0.3333, 0.0, 0.34], ["H", 0.1667, 0.1667, 0.34], ["H", 0.3333, 0.5, 0.34], ["H", 0.5, 0.8333, 0.34], ["H", 0.5, 0.3333, 0.34], ["H", 0.6667, 0.6667, 0.34], ["H", 0.8333, 0.0, 0.34], ["H", 0.6667, 0.1667, 0.34], ["H", 0.8333, 0.5, 0.34], ["H", 0.0, 0.8333, 0.34], ["H", 0.0, 0.3333, 0.34], ["Si", 0.9995, 0.5039, 0.9997], ["Si", 0.1694, 0.8395, 0.9997], ["Si", 0.0018, 0.0067, 0.999], ["Si", 0.1699, 0.3369, 0.9984], ["Si", 0.3335, 0.6729, 0.0013], ["Si", 0.3358, 0.1722, 0.9987], ["Si", 0.4998, 0.5035, 0.0003], ["Si", 0.6703, 0.8381, 0.0013], ["Si", 0.5033, 0.0062, 0.0005], ["Si", 0.6685, 0.3379, 0.0001], ["Si", 0.8378, 0.6723, 0.9995], ["Si", 0.8352, 0.1719, 0.9995], ["C", 0.1658, 0.6712, 0.0136], ["C", 0.3348, 0.0049, 0.0132], ["C", 0.1684, 0.1704, 0.0129], ["C", 0.3333, 0.5037, 0.0135], ["C", 0.5031, 0.8382, 0.0141], ["C", 0.5007, 0.3372, 0.0133], ["C", 0.669, 0.6693, 0.0133], ["C", 0.836, 0.0053, 0.0135], ["C", 0.6696, 0.1713, 0.0139], ["C", 0.8348, 0.5051, 0.0138], ["C", 0.0029, 0.8399, 0.013], ["C", 0.0032, 0.3379, 0.0127], ["Si", 0.1661, 0.6673, 0.0548], ["Si", 0.3332, 0.001, 0.0545], ["Si", 0.1669, 0.1672, 0.0542], ["Si", 0.3328, 0.5, 0.0547], ["Si", 0.5008, 0.8343, 0.055], ["Si", 0.4999, 0.3338, 0.0545], ["Si", 0.6671, 0.6666, 0.0547], ["Si", 0.834, 0.0012, 0.0547], ["Si", 0.6673, 0.1674, 0.0547], ["Si", 0.8335, 0.5009, 0.0547], ["Si", 0.0007, 0.8347, 0.0545], ["Si", 0.0007, 0.3341, 0.0542], ["C", 0.1667, 0.5, 0.0683], ["C", 0.3333, 0.8333, 0.0683], ["C", 0.1667, 1.0, 0.0683], ["C", 0.3333, 0.3333, 0.0683], ["C", 0.5, 0.6667, 0.0683], ["C", 0.5, 0.1667, 0.0683], ["C", 0.6667, 0.5, 0.0683], ["C", 0.8333, 0.8333, 0.0683], ["C", 0.6667, 1.0, 0.0683], ["C", 0.8333, 0.3333, 0.0683], ["C", 0.0, 0.6667, 0.0683], ["C", 0.0, 0.1667, 0.0683], ["Si", 0.1667, 0.5, 0.1095], ["Si", 0.3333, 0.8333, 0.1095], ["Si", 0.1667, 1.0, 0.1095], ["Si", 0.3333, 0.3333, 0.1095], ["Si", 0.5, 0.6667, 0.1095], ["Si", 0.5, 0.1667, 0.1095], ["Si", 0.6667, 0.5, 0.1095], ["Si", 0.8333, 0.8333, 0.1095], ["Si", 0.6667, 1.0, 0.1095], ["Si", 0.8333, 0.3333, 0.1095], ["Si", 0.0, 0.6667, 0.1095], ["Si", 0.0, 0.1667, 0.1095], ["C", 0.1667, 0.6667, 0.1233], ["C", 0.3333, 0.0, 0.1233], ["C", 0.1667, 0.1667, 0.1233], ["C", 0.3333, 0.5, 0.1233], ["C", 0.5, 0.8333, 0.1233], ["C", 0.5, 0.3333, 0.1233], ["C", 0.6667, 0.6667, 0.1233], ["C", 0.8333, 0.0, 0.1233], ["C", 0.6667, 0.1667, 0.1233], ["C", 0.8333, 0.5, 0.1233], ["C", 0.0, 0.8333, 0.1233], ["C", 0.0, 0.3333, 0.1233], ["Si", 0.1667, 0.6667, 0.1643], ["Si", 0.3333, 0.0, 0.1643], ["Si", 0.1667, 0.1667, 0.1643], ["Si", 0.3333, 0.5, 0.1643], ["Si", 0.5, 0.8333, 0.1643], ["Si", 0.5, 0.3333, 0.1643], ["Si", 0.6667, 0.6667, 0.1643], ["Si", 0.8333, 0.0, 0.1643], ["Si", 0.6667, 0.1667, 0.1643], ["Si", 0.8333, 0.5, 0.1643], ["Si", 0.0, 0.8333, 0.1643], ["Si", 0.0, 0.3333, 0.1643], ["C", 1.0, 0.5, 0.1779], ["C", 0.1667, 0.8333, 0.1779], ["C", 0.0, 0.0, 0.1779], ["C", 0.1667, 0.3333, 0.1779], ["C", 0.3333, 0.6667, 0.1779], ["C", 0.3333, 0.1667, 0.1779], ["C", 0.5, 0.5, 0.1779], ["C", 0.6667, 0.8333, 0.1779], ["C", 0.5, 1.0, 0.1779], ["C", 0.6667, 0.3333, 0.1779], ["C", 0.8333, 0.6667, 0.1779], ["C", 0.8333, 0.1667, 0.1779], ["Si", 1.0, 0.5, 0.2191], ["Si", 0.1667, 0.8333, 0.2191], ["Si", 0.0, 0.0, 0.2191], ["Si", 0.1667, 0.3333, 0.2191], ["Si", 0.3333, 0.6667, 0.2191], ["Si", 0.3333, 0.1667, 0.2191], ["Si", 0.5, 0.5, 0.2191], ["Si", 0.6667, 0.8333, 0.2191], ["Si", 0.5, 1.0, 0.2191], ["Si", 0.6667, 0.3333, 0.2191], ["Si", 0.8333, 0.6667, 0.2191], ["Si", 0.8333, 0.1667, 0.2191], ["C", 0.1667, 0.6667, 0.2328], ["C", 0.3333, 0.0, 0.2328], ["C", 0.1667, 0.1667, 0.2328], ["C", 0.3333, 0.5, 0.2328], ["C", 0.5, 0.8333, 0.2328], ["C", 0.5, 0.3333, 0.2328], ["C", 0.6667, 0.6667, 0.2328], ["C", 0.8333, 0.0, 0.2328], ["C", 0.6667, 0.1667, 0.2328], ["C", 0.8333, 0.5, 0.2328], ["C", 0.0, 0.8333, 0.2328], ["C", 0.0, 0.3333, 0.2328], ["H", 0.1667, 0.6667, 0.2561], ["H", 0.3333, 0.0, 0.2561], ["H", 0.1667, 0.1667, 0.2561], ["H", 0.3333, 0.5, 0.2561], ["H", 0.5, 0.8333, 0.2561], ["H", 0.5, 0.3333, 0.2561], ["H", 0.6667, 0.6667, 0.2561], ["H", 0.8333, 0.0, 0.2561], ["H", 0.6667, 0.1667, 0.2561], ["H", 0.8333, 0.5, 0.2561], ["H", 0.0, 0.8333, 0.2561], ["H", 0.0, 0.3333, 0.2561], ["Zr", 0.6715, 0.0277, 0.6631], ["O", 0.3352, 0.5237, 0.6841], ["O", 0.4499, 0.6746, 0.8001], ["O", 0.9598, 0.3335, 0.7423], ["Zr", 0.7912, 0.303, 0.9341], ["O", 0.6238, 0.1579, 0.6827], ["O", 0.5673, 0.5166, 0.7324], ["Zr", 0.0958, 0.3235, 0.7699], ["Zr", 0.5976, 0.3573, 0.7577], ["O", 0.4933, 0.3379, 0.6821], ["O", 0.8429, 0.4973, 0.9133], ["O", 0.8518, 0.5557, 0.6858], ["O", 0.4408, 0.7975, 0.742], ["O", 0.6705, 0.6643, 0.6839], ["O", 0.6564, 0.6898, 0.9147], ["O", 0.9323, 0.7698, 0.9086], ["Zr", 0.0147, 0.7411, 0.6618], ["O", 0.222, 0.6874, 0.8464], ["O", 0.0743, 0.12, 0.7529], ["O", 0.4986, 0.01, 0.9653], ["O", 0.3578, 0.5327, 0.9135], ["O", 0.1409, 0.6575, 0.6803], ["O", 0.3338, 0.1669, 0.631], ["O", 0.8065, 0.504, 0.7405], ["O", 0.8739, 0.1384, 0.7873], ["O", 0.4809, 0.8453, 0.9153], ["Zr", 0.7415, 0.1723, 0.816], ["O", 0.9894, 0.5087, 0.964], ["Zr", 0.498, 0.6361, 0.7621], ["O", 0.3003, 0.4533, 0.7493], ["O", 0.8432, 0.1801, 0.9636], ["O", 0.979, 0.8242, 0.7523], ["O", 0.1769, 0.3279, 0.9625], ["Zr", 0.4453, 0.1416, 0.6633], ["Zr", 0.3613, 0.3631, 0.712], ["O", 0.7752, 0.0285, 0.8477], ["Zr", 0.8844, 0.9619, 0.7687], ["O", 0.6436, 0.1585, 0.9065], ["Zr", 0.3537, 0.3322, 0.933], ["O", 0.3714, 0.2575, 0.8526], ["O", 0.3401, 0.6559, 0.6315], ["Sc", 0.4154, 0.8095, 0.8229], ["O", 0.4894, 0.8374, 0.6821], ["Sc", 0.0129, 0.1978, 0.9324], ["O", 0.1155, 0.525, 0.7861], ["O", 0.7702, 0.683, 0.8539], ["O", 0.2643, 0.9138, 0.7413], ["Sc", 0.6716, 0.4916, 0.6592], ["O", 0.6758, 0.8309, 0.9653], ["O", 0.6759, 0.3384, 0.9652], ["Zr", 0.7981, 0.6817, 0.7212], ["Sc", 0.1529, 0.0101, 0.724], ["Zr", 0.7426, 0.5188, 0.819], ["O", 0.889, 0.352, 0.8368], ["Zr", 0.1923, 0.256, 0.8576], ["O", 0.1181, 0.6393, 0.7335], ["Zr", 0.3065, 0.8023, 0.7073], ["O", 0.8577, 0.6922, 0.9637], ["O", 0.0155, 0.3506, 0.6832], ["O", 0.989, 0.0089, 0.9628], ["O", 0.4951, 0.797, 0.8631], ["O", 0.8735, 0.8738, 0.8059], ["Zr", 0.5038, 0.2146, 0.8759], ["O", 0.198, 0.452, 0.8656], ["Zr", 0.011, 0.6648, 0.9348], ["Zr", 0.4554, 0.9697, 0.7642], ["O", 0.5857, 0.1654, 0.7504], ["Zr", 0.7217, 0.5649, 0.8918], ["O", 0.1863, 0.2322, 0.9056], ["O", 0.841, 0.6661, 0.6326], ["O", 0.3584, 0.0604, 0.9042], ["O", 0.2959, 0.9705, 0.6878], ["O", 0.9889, 0.844, 0.696], ["Zr", 0.8665, 0.9028, 0.8468], ["O", 0.8246, 0.9982, 0.9078], ["O", 0.6747, 0.4124, 0.8593], ["O", 0.4866, 0.5077, 0.9642], ["O", 0.0052, 0.0107, 0.6333], ["O", 0.0611, 0.0445, 0.856], ["O", 0.1626, 0.8374, 0.631], ["O", 0.5213, 0.5244, 0.6325], ["O", 0.5296, 0.3792, 0.9075], ["Zr", 0.5157, 0.6776, 0.662], ["O", 0.1393, 0.319, 0.8158], ["Zr", 0.1618, 0.5009, 0.6565], ["O", 0.8369, 0.0342, 0.6852], ["Zr", 0.3552, 0.9277, 0.9332], ["O", 0.3392, 0.1832, 0.963], ["O", 0.5711, 0.9804, 0.7993], ["Zr", 0.0951, 0.7166, 0.7733], ["O", 0.3812, 0.2361, 0.7409], ["O", 0.1718, 0.8391, 0.963], ["O", 0.5055, 0.0196, 0.6325], ["O", 0.0134, 0.5196, 0.6313], ["O", 0.6101, 0.5232, 0.7882], ["Zr", 0.3044, 0.6537, 0.8841], ["Zr", 0.0937, 0.4829, 0.829], ["O", 0.3397, 0.6881, 0.9661], ["Zr", 0.4904, 0.6841, 0.9405], ["O", 0.6524, 0.8437, 0.6327], ["Zr", 0.9572, 0.4648, 0.7138], ["O", 0.1768, 0.1796, 0.6944], ["O", 0.9464, 0.6289, 0.8059], ["O", 0.5736, 0.0956, 0.8523], ["O", 0.7137, 0.7951, 0.747], ["O", 0.1528, 0.3297, 0.6324], ["O", 0.1967, 0.7249, 0.9119], ["O", 0.8387, 0.159, 0.6332], ["Zr", 0.8398, 0.8534, 0.9342], ["O", 0.6768, 0.3197, 0.799], ["Zr", 0.6449, 0.9946, 0.8834], ["Zr", 0.0167, 0.1508, 0.6649], ["O", 0.6506, 0.3331, 0.6325], ["O", 0.9637, 0.3236, 0.9141], ["O", 0.2813, 0.8469, 0.7943]]}, "structure_after_r2scan": {"lattice_angstrom": [[9.228, 5.328, 0.0], [-9.228, 5.328, 0.0], [0.0, 0.0, 45.973]], "sites_fractional": [["Si", 0.9998, 0.5013, 0.5956], ["Si", 0.1669, 0.834, 0.5959], ["Si", 0.9999, 0.9988, 0.5969], ["Si", 0.1646, 0.3297, 0.5957], ["Si", 0.3343, 0.6652, 0.5956], ["Si", 0.3321, 0.1659, 0.5959], ["Si", 0.5023, 0.5008, 0.5963], ["Si", 0.6656, 0.8347, 0.5966], ["Si", 0.4988, 0.0012, 0.5963], ["Si", 0.6635, 0.3305, 0.5965], ["Si", 0.8347, 0.6664, 0.5964], ["Si", 0.8338, 0.165, 0.5969], ["C", 0.1682, 0.6672, 0.5824], ["C", 0.3332, 0.9998, 0.5823], ["C", 0.1653, 0.165, 0.5825], ["C", 0.3334, 0.4975, 0.5828], ["C", 0.4992, 0.8338, 0.5829], ["C", 0.4992, 0.3336, 0.5825], ["C", 0.6682, 0.6686, 0.5831], ["C", 0.8332, 0.9989, 0.583], ["C", 0.6675, 0.1661, 0.583], ["C", 0.8316, 0.4985, 0.5829], ["C", 0.9995, 0.8329, 0.5827], ["C", 0.999, 0.3329, 0.5828], ["Si", 0.1672, 0.667, 0.5414], ["Si", 0.3334, 0.9998, 0.5414], ["Si", 0.1663, 0.1663, 0.5415], ["Si", 0.3333, 0.499, 0.5415], ["Si", 0.4997, 0.8336, 0.5415], ["Si", 0.4997, 0.3335, 0.5415], ["Si", 0.6673, 0.6673, 0.5417], ["Si", 0.8332, 0.9995, 0.5417], ["Si", 0.667, 0.1666, 0.5417], ["Si", 0.8328, 0.4995, 0.5416], ["Si", 0.9996, 0.8333, 0.5416], ["Si", 0.9994, 0.3329, 0.5415], ["C", 0.1667, 0.5, 0.5278], ["C", 0.3333, 0.8333, 0.5278], ["C", 0.1667, 1.0, 0.5278], ["C", 0.3333, 0.3333, 0.5278], ["C", 0.5, 0.6667, 0.5278], ["C", 0.5, 0.1667, 0.5278], ["C", 0.6667, 0.5, 0.5278], ["C", 0.8333, 0.8333, 0.5278], ["C", 0.6667, 1.0, 0.5278], ["C", 0.8333, 0.3333, 0.5278], ["C", 0.0, 0.6667, 0.5278], ["C", 0.0, 0.1667, 0.5278], ["Si", 0.1667, 0.5, 0.4866], ["Si", 0.3333, 0.8333, 0.4866], ["Si", 0.1667, 1.0, 0.4866], ["Si", 0.3333, 0.3333, 0.4866], ["Si", 0.5, 0.6667, 0.4866], ["Si", 0.5, 0.1667, 0.4866], ["Si", 0.6667, 0.5, 0.4866], ["Si", 0.8333, 0.8333, 0.4866], ["Si", 0.6667, 1.0, 0.4866], ["Si", 0.8333, 0.3333, 0.4866], ["Si", 0.0, 0.6667, 0.4866], ["Si", 0.0, 0.1667, 0.4866], ["C", 0.1667, 0.6667, 0.4728], ["C", 0.3333, 0.0, 0.4728], ["C", 0.1667, 0.1667, 0.4728], ["C", 0.3333, 0.5, 0.4728], ["C", 0.5, 0.8333, 0.4728], ["C", 0.5, 0.3333, 0.4728], ["C", 0.6667, 0.6667, 0.4728], ["C", 0.8333, 0.0, 0.4728], ["C", 0.6667, 0.1667, 0.4728], ["C", 0.8333, 0.5, 0.4728], ["C", 0.0, 0.8333, 0.4728], ["C", 0.0, 0.3333, 0.4728], ["Si", 0.1667, 0.6667, 0.4318], ["Si", 0.3333, 0.0, 0.4318], ["Si", 0.1667, 0.1667, 0.4318], ["Si", 0.3333, 0.5, 0.4318], ["Si", 0.5, 0.8333, 0.4318], ["Si", 0.5, 0.3333, 0.4318], ["Si", 0.6667, 0.6667, 0.4318], ["Si", 0.8333, 0.0, 0.4318], ["Si", 0.6667, 0.1667, 0.4318], ["Si", 0.8333, 0.5, 0.4318], ["Si", 0.0, 0.8333, 0.4318], ["Si", 0.0, 0.3333, 0.4318], ["C", 1.0, 0.5, 0.4182], ["C", 0.1667, 0.8333, 0.4182], ["C", 0.0, 0.0, 0.4182], ["C", 0.1667, 0.3333, 0.4182], ["C", 0.3333, 0.6667, 0.4182], ["C", 0.3333, 0.1667, 0.4182], ["C", 0.5, 0.5, 0.4182], ["C", 0.6667, 0.8333, 0.4182], ["C", 0.5, 1.0, 0.4182], ["C", 0.6667, 0.3333, 0.4182], ["C", 0.8333, 0.6667, 0.4182], ["C", 0.8333, 0.1667, 0.4182], ["Si", 1.0, 0.5, 0.377], ["Si", 0.1667, 0.8333, 0.377], ["Si", 0.0, 0.0, 0.377], ["Si", 0.1667, 0.3333, 0.377], ["Si", 0.3333, 0.6667, 0.377], ["Si", 0.3333, 0.1667, 0.377], ["Si", 0.5, 0.5, 0.377], ["Si", 0.6667, 0.8333, 0.377], ["Si", 0.5, 1.0, 0.377], ["Si", 0.6667, 0.3333, 0.377], ["Si", 0.8333, 0.6667, 0.377], ["Si", 0.8333, 0.1667, 0.377], ["C", 0.1667, 0.6667, 0.3633], ["C", 0.3333, 0.0, 0.3633], ["C", 0.1667, 0.1667, 0.3633], ["C", 0.3333, 0.5, 0.3633], ["C", 0.5, 0.8333, 0.3633], ["C", 0.5, 0.3333, 0.3633], ["C", 0.6667, 0.6667, 0.3633], ["C", 0.8333, 0.0, 0.3633], ["C", 0.6667, 0.1667, 0.3633], ["C", 0.8333, 0.5, 0.3633], ["C", 0.0, 0.8333, 0.3633], ["C", 0.0, 0.3333, 0.3633], ["H", 0.1667, 0.6667, 0.34], ["H", 0.3333, 0.0, 0.34], ["H", 0.1667, 0.1667, 0.34], ["H", 0.3333, 0.5, 0.34], ["H", 0.5, 0.8333, 0.34], ["H", 0.5, 0.3333, 0.34], ["H", 0.6667, 0.6667, 0.34], ["H", 0.8333, 0.0, 0.34], ["H", 0.6667, 0.1667, 0.34], ["H", 0.8333, 0.5, 0.34], ["H", 0.0, 0.8333, 0.34], ["H", 0.0, 0.3333, 0.34], ["Si", 0.9976, 0.4991, 0.9999], ["Si", 0.1671, 0.8345, 0.9997], ["Si", 0.9995, 0.0018, 0.9989], ["Si", 0.1679, 0.3324, 0.9985], ["Si", 0.3322, 0.6695, 0.0011], ["Si", 0.3338, 0.1674, 0.9991], ["Si", 0.4981, 0.4987, 0.0005], ["Si", 0.6681, 0.8335, 0.0011], ["Si", 0.5016, 0.0022, 0.0004], ["Si", 0.667, 0.334, 0.9999], ["Si", 0.8359, 0.6679, 0.9997], ["Si", 0.8333, 0.1672, 0.9998], ["C", 0.1645, 0.6671, 0.0135], ["C", 0.3331, 0.0006, 0.0131], ["C", 0.1664, 0.1662, 0.0129], ["C", 0.3319, 0.5005, 0.0134], ["C", 0.5018, 0.8349, 0.014], ["C", 0.4996, 0.3333, 0.0134], ["C", 0.6673, 0.6655, 0.0133], ["C", 0.8338, 0.001, 0.0134], ["C", 0.6679, 0.1676, 0.0138], ["C", 0.8332, 0.5013, 0.0138], ["C", 0.0014, 0.8361, 0.0129], ["C", 0.0016, 0.3338, 0.0127], ["Si", 0.1659, 0.6666, 0.0547], ["Si", 0.3329, 0.0001, 0.0545], ["Si", 0.1664, 0.1663, 0.0543], ["Si", 0.3325, 0.4995, 0.0546], ["Si", 0.5006, 0.8339, 0.0549], ["Si", 0.4998, 0.3332, 0.0545], ["Si", 0.6668, 0.6659, 0.0547], ["Si", 0.8335, 0.0004, 0.0546], ["Si", 0.667, 0.1667, 0.0547], ["Si", 0.8332, 0.5003, 0.0547], ["Si", 0.0006, 0.8341, 0.0544], ["Si", 0.0005, 0.3335, 0.0543], ["C", 0.1667, 0.5, 0.0683], ["C", 0.3333, 0.8333, 0.0683], ["C", 0.1667, 1.0, 0.0683], ["C", 0.3333, 0.3333, 0.0683], ["C", 0.5, 0.6667, 0.0683], ["C", 0.5, 0.1667, 0.0683], ["C", 0.6667, 0.5, 0.0683], ["C", 0.8333, 0.8333, 0.0683], ["C", 0.6667, 1.0, 0.0683], ["C", 0.8333, 0.3333, 0.0683], ["C", 0.0, 0.6667, 0.0683], ["C", 0.0, 0.1667, 0.0683], ["Si", 0.1667, 0.5, 0.1095], ["Si", 0.3333, 0.8333, 0.1095], ["Si", 0.1667, 1.0, 0.1095], ["Si", 0.3333, 0.3333, 0.1095], ["Si", 0.5, 0.6667, 0.1095], ["Si", 0.5, 0.1667, 0.1095], ["Si", 0.6667, 0.5, 0.1095], ["Si", 0.8333, 0.8333, 0.1095], ["Si", 0.6667, 1.0, 0.1095], ["Si", 0.8333, 0.3333, 0.1095], ["Si", 0.0, 0.6667, 0.1095], ["Si", 0.0, 0.1667, 0.1095], ["C", 0.1667, 0.6667, 0.1233], ["C", 0.3333, 0.0, 0.1233], ["C", 0.1667, 0.1667, 0.1233], ["C", 0.3333, 0.5, 0.1233], ["C", 0.5, 0.8333, 0.1233], ["C", 0.5, 0.3333, 0.1233], ["C", 0.6667, 0.6667, 0.1233], ["C", 0.8333, 0.0, 0.1233], ["C", 0.6667, 0.1667, 0.1233], ["C", 0.8333, 0.5, 0.1233], ["C", 0.0, 0.8333, 0.1233], ["C", 0.0, 0.3333, 0.1233], ["Si", 0.1667, 0.6667, 0.1643], ["Si", 0.3333, 0.0, 0.1643], ["Si", 0.1667, 0.1667, 0.1643], ["Si", 0.3333, 0.5, 0.1643], ["Si", 0.5, 0.8333, 0.1643], ["Si", 0.5, 0.3333, 0.1643], ["Si", 0.6667, 0.6667, 0.1643], ["Si", 0.8333, 0.0, 0.1643], ["Si", 0.6667, 0.1667, 0.1643], ["Si", 0.8333, 0.5, 0.1643], ["Si", 0.0, 0.8333, 0.1643], ["Si", 0.0, 0.3333, 0.1643], ["C", 1.0, 0.5, 0.1779], ["C", 0.1667, 0.8333, 0.1779], ["C", 0.0, 0.0, 0.1779], ["C", 0.1667, 0.3333, 0.1779], ["C", 0.3333, 0.6667, 0.1779], ["C", 0.3333, 0.1667, 0.1779], ["C", 0.5, 0.5, 0.1779], ["C", 0.6667, 0.8333, 0.1779], ["C", 0.5, 1.0, 0.1779], ["C", 0.6667, 0.3333, 0.1779], ["C", 0.8333, 0.6667, 0.1779], ["C", 0.8333, 0.1667, 0.1779], ["Si", 1.0, 0.5, 0.2191], ["Si", 0.1667, 0.8333, 0.2191], ["Si", 0.0, 0.0, 0.2191], ["Si", 0.1667, 0.3333, 0.2191], ["Si", 0.3333, 0.6667, 0.2191], ["Si", 0.3333, 0.1667, 0.2191], ["Si", 0.5, 0.5, 0.2191], ["Si", 0.6667, 0.8333, 0.2191], ["Si", 0.5, 1.0, 0.2191], ["Si", 0.6667, 0.3333, 0.2191], ["Si", 0.8333, 0.6667, 0.2191], ["Si", 0.8333, 0.1667, 0.2191], ["C", 0.1667, 0.6667, 0.2328], ["C", 0.3333, 0.0, 0.2328], ["C", 0.1667, 0.1667, 0.2328], ["C", 0.3333, 0.5, 0.2328], ["C", 0.5, 0.8333, 0.2328], ["C", 0.5, 0.3333, 0.2328], ["C", 0.6667, 0.6667, 0.2328], ["C", 0.8333, 0.0, 0.2328], ["C", 0.6667, 0.1667, 0.2328], ["C", 0.8333, 0.5, 0.2328], ["C", 0.0, 0.8333, 0.2328], ["C", 0.0, 0.3333, 0.2328], ["H", 0.1667, 0.6667, 0.2561], ["H", 0.3333, 0.0, 0.2561], ["H", 0.1667, 0.1667, 0.2561], ["H", 0.3333, 0.5, 0.2561], ["H", 0.5, 0.8333, 0.2561], ["H", 0.5, 0.3333, 0.2561], ["H", 0.6667, 0.6667, 0.2561], ["H", 0.8333, 0.0, 0.2561], ["H", 0.6667, 0.1667, 0.2561], ["H", 0.8333, 0.5, 0.2561], ["H", 0.0, 0.8333, 0.2561], ["H", 0.0, 0.3333, 0.2561], ["Zr", 0.671, 0.0217, 0.6626], ["O", 0.3336, 0.5154, 0.684], ["O", 0.4313, 0.6362, 0.8006], ["O", 0.9517, 0.2942, 0.7414], ["Zr", 0.7824, 0.2866, 0.9344], ["O", 0.629, 0.157, 0.682], ["O", 0.5595, 0.4893, 0.7322], ["Zr", 0.0856, 0.288, 0.7703], ["Zr", 0.5821, 0.322, 0.7575], ["O", 0.4909, 0.3287, 0.6809], ["O", 0.8355, 0.4826, 0.9139], ["O", 0.8476, 0.5427, 0.6864], ["O", 0.4279, 0.7644, 0.7418], ["O", 0.6655, 0.6503, 0.6844], ["O", 0.6509, 0.6773, 0.9144], ["O", 0.9241, 0.755, 0.9082], ["Zr", 0.0119, 0.7319, 0.6622], ["O", 0.2031, 0.6523, 0.8468], ["O", 0.0672, 0.0828, 0.7531], ["O", 0.4968, 0.0036, 0.965], ["O", 0.3514, 0.5156, 0.9141], ["O", 0.1438, 0.6534, 0.6792], ["O", 0.3322, 0.161, 0.631], ["O", 0.7847, 0.4574, 0.7397], ["O", 0.8613, 0.1007, 0.787], ["O", 0.474, 0.8279, 0.9152], ["Zr", 0.7284, 0.1362, 0.8157], ["O", 0.9863, 0.4998, 0.9642], ["Zr", 0.4887, 0.6021, 0.7631], ["O", 0.2916, 0.4212, 0.7494], ["O", 0.8392, 0.1713, 0.9639], ["O", 0.9521, 0.7678, 0.7541], ["O", 0.1738, 0.3207, 0.9626], ["Zr", 0.4448, 0.1331, 0.6626], ["Zr", 0.3574, 0.351, 0.7102], ["O", 0.7596, 0.9901, 0.8474], ["Zr", 0.8778, 0.9257, 0.7693], ["O", 0.6392, 0.1389, 0.9066], ["Zr", 0.349, 0.3197, 0.9336], ["O", 0.3663, 0.2296, 0.852], ["O", 0.3379, 0.649, 0.6315], ["Sc", 0.3963, 0.7705, 0.8233], ["O", 0.4901, 0.831, 0.6819], ["Sc", 0.0091, 0.188, 0.9332], ["O", 0.0978, 0.4815, 0.786], ["O", 0.7577, 0.655, 0.8534], ["O", 0.2506, 0.8823, 0.7409], ["Sc", 0.6704, 0.4828, 0.6585], ["O", 0.6712, 0.8217, 0.9649], ["O", 0.6724, 0.3319, 0.965], ["Zr", 0.7902, 0.651, 0.7216], ["Sc", 0.1706, 0.0083, 0.7224], ["Zr", 0.7277, 0.485, 0.8195], ["O", 0.8776, 0.3091, 0.8374], ["Zr", 0.1882, 0.2299, 0.8585], ["O", 0.098, 0.6005, 0.7329], ["Zr", 0.3044, 0.7855, 0.7066], ["O", 0.8537, 0.6838, 0.9637], ["O", 0.0127, 0.3383, 0.6821], ["O", 0.9849, 0.0005, 0.9626], ["O", 0.4776, 0.7692, 0.8635], ["O", 0.882, 0.8509, 0.8072], ["Zr", 0.4988, 0.1922, 0.8764], ["O", 0.1925, 0.4252, 0.8655], ["Zr", 0.0037, 0.6517, 0.9352], ["Zr", 0.4364, 0.929, 0.7652], ["O", 0.5621, 0.1264, 0.7516], ["Zr", 0.7123, 0.5457, 0.8923], ["O", 0.1811, 0.2152, 0.9064], ["O", 0.8387, 0.6596, 0.6327], ["O", 0.3519, 0.0397, 0.9045], ["O", 0.3013, 0.9631, 0.6883], ["O", 0.9881, 0.8305, 0.6972], ["Zr", 0.8622, 0.8757, 0.8479], ["O", 0.8183, 0.9855, 0.9082], ["O", 0.6707, 0.3886, 0.8602], ["O", 0.4845, 0.4982, 0.9643], ["O", 0.0024, 0.0042, 0.6326], ["O", 0.0541, 0.0202, 0.8584], ["O", 0.1581, 0.8333, 0.6313], ["O", 0.5203, 0.5187, 0.6323], ["O", 0.5214, 0.3615, 0.9072], ["Zr", 0.5164, 0.6702, 0.6619], ["O", 0.1294, 0.2842, 0.8162], ["Zr", 0.1597, 0.4946, 0.6561], ["O", 0.8347, 0.0242, 0.6841], ["Zr", 0.3502, 0.9098, 0.934], ["O", 0.3356, 0.1744, 0.9634], ["O", 0.5522, 0.9444, 0.8007], ["Zr", 0.0743, 0.676, 0.7728], ["O", 0.3674, 0.2058, 0.7372], ["O", 0.1669, 0.8292, 0.9629], ["O", 0.5037, 0.0126, 0.6323], ["O", 0.0113, 0.5132, 0.6312], ["O", 0.5924, 0.4869, 0.788], ["Zr", 0.2893, 0.6275, 0.8848], ["Zr", 0.0801, 0.4461, 0.8293], ["O", 0.3391, 0.6845, 0.9657], ["Zr", 0.4868, 0.6709, 0.9407], ["O", 0.6508, 0.8367, 0.6327], ["Zr", 0.9377, 0.4248, 0.7143], ["O", 0.1755, 0.1688, 0.693], ["O", 0.9305, 0.5846, 0.8064], ["O", 0.5686, 0.0733, 0.8529], ["O", 0.7019, 0.7639, 0.7483], ["O", 0.1516, 0.3245, 0.632], ["O", 0.1877, 0.7058, 0.9123], ["O", 0.8362, 0.1533, 0.6328], ["Zr", 0.8362, 0.8418, 0.9344], ["O", 0.6647, 0.2872, 0.7993], ["Zr", 0.6359, 0.9711, 0.8836], ["Zr", 0.0147, 0.1422, 0.6638], ["O", 0.6487, 0.326, 0.632], ["O", 0.9586, 0.3131, 0.9147], ["O", 0.2615, 0.8044, 0.7939]]}, "definitions": "The barrier for holes is the channel's valence edge less the insulator's, and that for electrons is the insulator's conduction edge less the channel's. By our own rule, the glass's valence edge passes over one filled level for every 20 anions, which in oxides usually puts it 0.2 to 0.7 eV under the highest, and with nitrogen can put it further. Its conduction edge passes over up to as many empty levels that are spread over fewer than ten atoms.", "run_times": ["r²SCAN and HSE06 on the channel's crystal (8 atoms): 8 s on 16 vCPUs (Intel Xeon).", "melt, quench and vibrations of the glass with PET-MAD, 6 runs (103 atoms): 1,187 to 2,094 s each on 4 vCPUs (AMD EPYC, Intel Xeon).", "r²SCAN relaxation of the glass in the DFT code, 6 runs (103 atoms): 127 to 1,680 s each on 16 vCPUs (AMD EPYC, Intel Xeon).", "levels of the glass in the DFT code, once with HSE06 and twice with dielectric-dependent PBE0, 6 runs (103 atoms): 206 to 635 s each on 16 vCPUs (AMD EPYC, Intel Xeon).", "melt and quench of the insulator on the channel with PET-MAD, 10 runs (283 atoms): 1,147 to 2,979 s each on 16 vCPUs (AMD EPYC).", "r²SCAN relaxation of the stack in the DFT code, 10 runs (379 atoms): 227 to 601 s each on 16 vCPUs (Intel Xeon)."]}